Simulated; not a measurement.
{"material": "Cu(001) on La₂O₃(0001) (A-type sesquioxide structure)", "family": "metal films on oxides and halides", "design": {"metal": "Cu(001)", "substrate": "La2O3(0001)"}, "interface": "Cu(001) on La₂O₃(0001) (A-type sesquioxide structure)", "metal_structure": "fcc", "model": "A clean film on a clean face, at 0 K. It is strained to a common cell with at least six of its atoms to a layer, and never to a smaller one or a multiple of that, even where the two lattices match, so it usually meets the face at many different sites. The work of adhesion is the work to part them, or twice the metal's surface energy if that is less. The contact angle follows from it by the Young–Dupré equation.", "method": "r²SCAN+rVV10 with PAW at 450 eV, in the DFT code. The learned potential PET-MAD searched for the face's reconstruction and the film's placing, and DFT relaxed the lowest that it found, with the ceramic's lower half held and the film's outer layers rigid. There is no dipole correction. Each material's crystal and surface energy, and an insulator's band edges, were calculated once beforehand, and aren't among this design's timed runs.", "check_against_measurements": {"summary": "The work of adhesion was compared with published wetting, mostly read at second hand (Harding 1970, Ogino 1973, Li 1992, Gladkikh 2015, and others). Nearly all is of liquid drops, whose works were divided by 0.78, the median ratio of the liquids' measured tensions to the calculated surface energies. On 46 pairs, changes were 0.73 J/m² off, against 0.84 for predicting none, but changes of substrate alone were no better than predicting none, and Fe, Co and Ni on silica came out about 1 J/m² too low. So the least change is supported only for a change of metal. A single contact angle, fitted to all pairs, does better, at 0.60. Pairs that reacted in the laboratory were left out, though some are allowed here, such as Ti on MgO. The angle was not scored, and the height and the barrier are unchecked. Three pairs that were found later, on Y₂O₃ and BaTiO₃, were missed by 0.4 to 0.6 J/m², and leave those figures nearly as they are. Only 16 of the listed crystals were compared, so the rest are unchecked, as are films of Sb, Bi and compounds.", "properties": {"work of adhesion": {"bar": "missed, with an error in a change of 0.73 J/m² where at most 0.45 was allowed, and 73% of signs right where 80% were needed", "least_change_taken_as_resolved": "0.8 J/m²"}}, "failed": {"a work of adhesion's change between two substrates": "an error in a change of 0.68 J/m², against a bar of 0.45 and 0.60 for predicting no change"}}, "work_of_adhesion_J_per_m2": 1.03, "work_to_part_J_per_m2": 1.03, "work_to_part_before_sides_relax_J_per_m2": 1.31, "work_to_part_by_PET_MAD_J_per_m2": 0.75, "given_back_as_sides_relax_J_per_m2": {"film": 0.12, "ceramic": 0.16}, "contact_angle_degrees": 119, "metal_surface_energy_J_per_m2": 2.02, "ceramic_surface_energy_mean_of_both_faces_J_per_m2": 0.98, "first_layer_above_highest_ceramic_atom_angstrom": 2.03, "first_layer_to_nearest_ceramic_atom": {"Cu–O": {"least_angstrom": 2.04, "mean_angstrom": 2.65, "film_atoms": 15, "film_atoms_near_the_least": 6, "near_means_within_angstrom": 0.35}, "Cu–La": {"least_angstrom": 3.02, "mean_angstrom": 3.22, "film_atoms": 15, "film_atoms_near_the_least": 13, "near_means_within_angstrom": 0.35}}, "in_the_top_angstrom_of_a_cell_of_the_bare_face": "1 O and 1 La", "area_angstrom2": 93.6, "film_principal_strains": [0.0112, -0.027], "angle_as_laid_between_film_shortest_in_plane_bond_and_face_shortest_repeat_degrees": 5.2, "k_mesh": [3, 3, 1], "electron_barrier_with_HSE06_edges_eV": 2.0, "ceramic_HSE06_gap_on_its_mesh_eV": 5.29, "barrier_range_over_the_middle_atoms_eV": 0.36, "barrier_definition": "The bulk's HSE06 conduction edge, lined up on the electrostatic potential at the slab's middle atoms, less the slab's r²SCAN+rVV10 Fermi level. The range is the span of those atoms' line-ups. That span is between single sites of a thin, relaxed slab, and isn't the mean's error. In 173 test designs the innermost atoms alone moved the mean by at most about 0.25 eV.", "bulk_HSE06_and_r2SCAN_edges_seconds_on_16_CPUs": 53, "structure_relaxed_by_PET_MAD": {"cell_angstrom": [[-9.822, 3.402, 0.0], [1.964, -10.207, 0.0], [0.0, 0.0, 29.031]], "elements": ["O", "O", "O", "O", "O", "O", "O", "La", "La", "La", "La", "La", "La", "La", "O", "O", "O", "O", "O", "O", "O", "La", "La", "La", "La", "La", "La", "La", "O", "O", "O", "O", "O", "O", "O", "O", "O", "O", "O", "O", "O", "O", "La", "La", "La", "La", "La", "La", "La", "O", "O", "O", "O", "O", "O", "O", "La", "La", "La", "La", "La", "La", "La", "O", "O", "O", "O", "O", "O", "O", "Cu", "Cu", "Cu", "Cu", "Cu", "Cu", "Cu", "Cu", "Cu", "Cu", "Cu", "Cu", "Cu", "Cu", "Cu", "Cu", "Cu", "Cu", "Cu", "Cu", "Cu", "Cu", "Cu", "Cu", "Cu", "Cu", "Cu", "Cu", "Cu", "Cu", "Cu", "Cu", "Cu", "Cu", "Cu", "Cu", "Cu", "Cu", "Cu", "Cu", "Cu", "Cu", "Cu", "Cu", "Cu", "Cu", "Cu", "Cu", "Cu", "Cu", "Cu", "Cu", "Cu", "Cu", "Cu", "Cu", "Cu", "Cu", "Cu", "Cu"], "positions_angstrom": [[-3.923, -4.532, 5.5], [-5.888, -1.13, 5.5], [-7.852, 2.272, 5.5], [0.006, -4.532, 5.5], [-1.959, -1.13, 5.5], [-1.959, -7.935, 5.5], [-7.852, -4.532, 5.5], [-1.947, -5.658, 6.103], [-3.911, -2.256, 6.103], [-5.876, 1.147, 6.103], [-7.84, -2.256, 6.103], [0.018, -2.256, 6.103], [0.018, -9.06, 6.103], [-5.876, -5.658, 6.103], [-3.948, -6.819, 7.606], [-5.912, -3.417, 7.606], [-7.876, -0.014, 7.606], [-0.019, -6.819, 7.606], [-1.983, -3.417, 7.606], [-3.948, -0.014, 7.606], [-0.019, -0.014, 7.606], [-3.925, -4.534, 9.084], [-5.889, -1.131, 9.084], [-7.853, 2.271, 9.084], [0.004, -4.534, 9.084], [-1.96, -1.131, 9.084], [-1.96, -7.936, 9.084], [-7.853, -4.534, 9.084], [-1.964, -5.67, 9.743], [-3.929, -2.268, 9.743], [-5.893, 1.134, 9.743], [-7.857, -2.268, 9.743], [-0.0, -2.268, 9.743], [-0.0, -9.073, 9.743], [-5.893, -5.67, 9.743], [-3.976, -4.561, 11.493], [-5.859, -1.144, 11.486], [-7.889, 2.243, 11.627], [0.007, -4.537, 11.598], [-1.921, -1.12, 11.587], [-1.941, -7.93, 11.576], [-7.876, -4.495, 11.494], [-2.013, -5.636, 12.18], [-3.907, -2.29, 12.163], [-5.882, 1.108, 12.188], [-7.802, -2.243, 12.201], [-0.022, -2.307, 12.26], [0.032, -9.055, 12.198], [-5.951, -5.653, 12.179], [-3.955, -6.816, 13.778], [-5.934, -3.428, 13.793], [-7.49, -0.173, 13.716], [0.039, -6.736, 13.979], [-2.251, -3.516, 13.586], [-3.87, -0.053, 13.808], [1.971, -9.797, 13.774], [-3.958, -4.52, 15.124], [-5.845, -1.09, 15.25], [-7.799, 2.293, 15.166], [0.05, -4.58, 15.33], [-1.991, -1.13, 15.21], [-1.932, -7.87, 15.307], [-7.848, -4.553, 15.352], [-2.03, -5.576, 15.972], [-3.879, -2.32, 15.96], [-5.859, 1.226, 15.947], [-7.773, -2.201, 16.089], [0.023, -2.295, 14.83], [-0.073, -9.141, 16.008], [-5.79, -5.738, 16.056], [-2.594, -5.175, 17.909], [-6.006, -3.922, 18.177], [-5.039, -6.182, 17.919], [-3.947, -8.548, 17.92], [-2.858, -10.764, 18.212], [-3.741, -2.782, 17.912], [-9.346, -2.861, 18.22], [-8.192, -5.071, 18.334], [-7.225, -7.365, 18.175], [-6.21, -9.604, 18.147], [-7.171, -1.704, 17.992], [-1.698, -7.422, 18.289], [-10.356, -6.196, 17.95], [-9.357, -8.512, 18.218], [-10.305, -0.533, 18.263], [-2.203, -3.39, 19.888], [-5.395, -2.265, 19.879], [-4.296, -4.529, 19.802], [-3.411, -6.784, 19.829], [-2.306, -9.081, 19.91], [-1.211, -11.312, 19.898], [-8.674, -1.138, 19.951], [-7.615, -3.366, 19.956], [-6.515, -5.678, 19.944], [-5.502, -7.939, 19.866], [-4.527, -10.224, 19.88], [-10.971, -2.248, 19.95], [-9.887, -4.542, 19.978], [-8.838, -6.793, 19.95], [-7.756, -9.054, 19.986], [-2.731, -5.094, 21.75], [-6.004, -3.96, 21.75], [-4.957, -6.228, 21.75], [-3.909, -8.497, 21.75], [-2.862, -10.765, 21.75], [-3.778, -2.826, 21.75], [-9.278, -2.826, 21.75], [-8.231, -5.094, 21.75], [-7.183, -7.362, 21.75], [-6.135, -9.631, 21.75], [-7.052, -1.692, 21.75], [-1.683, -7.362, 21.75], [-10.457, -6.228, 21.75], [-9.409, -8.497, 21.75], [-10.326, -0.558, 21.75], [-2.141, -3.393, 23.531], [-5.415, -2.259, 23.531], [-4.368, -4.527, 23.531], [-3.32, -6.795, 23.531], [-2.272, -9.064, 23.531], [-1.225, -11.332, 23.531], [-8.689, -1.125, 23.531], [-7.641, -3.393, 23.531], [-6.594, -5.661, 23.531], [-5.546, -7.929, 23.531], [-4.498, -10.198, 23.531], [-10.915, -2.259, 23.531], [-9.868, -4.527, 23.531], [-8.82, -6.795, 23.531], [-7.772, -9.064, 23.531]]}, "structure_relaxed_by_DFT": {"cell_angstrom": [[-9.822, 3.402, 0.0], [1.964, -10.207, 0.0], [0.0, 0.0, 29.031]], "elements": ["O", "O", "O", "O", "O", "O", "O", "La", "La", "La", "La", "La", "La", "La", "O", "O", "O", "O", "O", "O", "O", "La", "La", "La", "La", "La", "La", "La", "O", "O", "O", "O", "O", "O", "O", "O", "O", "O", "O", "O", "O", "O", "La", "La", "La", "La", "La", "La", "La", "O", "O", "O", "O", "O", "O", "O", "La", "La", "La", "La", "La", "La", "La", "O", "O", "O", "O", "O", "O", "O", "Cu", "Cu", "Cu", "Cu", "Cu", "Cu", "Cu", "Cu", "Cu", "Cu", "Cu", "Cu", "Cu", "Cu", "Cu", "Cu", "Cu", "Cu", "Cu", "Cu", "Cu", "Cu", "Cu", "Cu", "Cu", "Cu", "Cu", "Cu", "Cu", "Cu", "Cu", "Cu", "Cu", "Cu", "Cu", "Cu", "Cu", "Cu", "Cu", "Cu", "Cu", "Cu", "Cu", "Cu", "Cu", "Cu", "Cu", "Cu", "Cu", "Cu", "Cu", "Cu", "Cu", "Cu", "Cu", "Cu", "Cu", "Cu", "Cu", "Cu"], "positions_angstrom": [[-3.923, -4.532, 5.5], [-5.888, -1.13, 5.5], [-7.852, 2.272, 5.5], [0.006, -4.532, 5.5], [-1.959, -1.13, 5.5], [-1.959, -7.935, 5.5], [-7.852, -4.532, 5.5], [-1.947, -5.658, 6.103], [-3.911, -2.256, 6.103], [-5.876, 1.147, 6.103], [-7.84, -2.256, 6.103], [0.018, -2.256, 6.103], [0.018, -9.06, 6.103], [-5.876, -5.658, 6.103], [-3.948, -6.819, 7.606], [-5.912, -3.417, 7.606], [-7.876, -0.014, 7.606], [-0.019, -6.819, 7.606], [-1.983, -3.417, 7.606], [-3.948, -0.014, 7.606], [-0.019, -0.014, 7.606], [-3.925, -4.534, 9.084], [-5.889, -1.131, 9.084], [-7.853, 2.271, 9.084], [0.004, -4.534, 9.084], [-1.96, -1.131, 9.084], [-1.96, -7.936, 9.084], [-7.853, -4.534, 9.084], [-1.964, -5.67, 9.743], [-3.929, -2.268, 9.743], [-5.893, 1.134, 9.743], [-7.857, -2.268, 9.743], [0.0, -2.268, 9.743], [0.0, -9.073, 9.743], [-5.893, -5.67, 9.743], [-3.97, -4.552, 11.503], [-5.858, -1.149, 11.496], [-7.883, 2.245, 11.622], [0.001, -4.535, 11.595], [-1.931, -1.123, 11.61], [-1.946, -7.935, 11.582], [-7.871, -4.505, 11.492], [-2.002, -5.644, 12.187], [-3.91, -2.29, 12.173], [-5.881, 1.105, 12.193], [-7.816, -2.251, 12.203], [-0.011, -2.309, 12.275], [0.035, -9.048, 12.205], [-5.945, -5.661, 12.18], [-3.945, -6.8, 13.738], [-5.944, -3.411, 13.763], [-7.574, -0.169, 13.681], [0.05, -6.771, 13.872], [-2.209, -3.531, 13.596], [-3.937, -0.022, 13.771], [1.985, -9.853, 13.74], [-3.962, -4.541, 15.115], [-5.866, -1.106, 15.198], [-7.838, 2.288, 15.158], [0.026, -4.585, 15.274], [-2.003, -1.144, 15.185], [-1.96, -7.903, 15.22], [-7.859, -4.55, 15.307], [-2.023, -5.613, 15.905], [-3.91, -2.32, 15.876], [-5.884, 1.21, 15.876], [-7.797, -2.218, 16.022], [0.001, -2.296, 14.849], [-0.076, -9.13, 15.913], [-5.819, -5.724, 15.983], [-2.589, -5.156, 17.869], [-6.02, -3.924, 18.117], [-5.046, -6.178, 17.873], [-3.927, -8.546, 17.867], [-2.847, -10.756, 18.137], [-3.745, -2.77, 17.855], [-9.318, -2.845, 18.163], [-8.207, -5.087, 18.257], [-7.219, -7.375, 18.131], [-6.197, -9.605, 18.092], [-7.144, -1.704, 17.952], [-1.666, -7.399, 18.198], [-10.382, -6.193, 17.894], [-9.352, -8.505, 18.15], [-10.302, -0.518, 18.191], [-2.196, -3.388, 19.812], [-5.401, -2.258, 19.798], [-4.306, -4.529, 19.711], [-3.387, -6.782, 19.744], [-2.29, -9.066, 19.817], [-1.209, -11.31, 19.815], [-8.676, -1.129, 19.868], [-7.621, -3.378, 19.877], [-6.537, -5.674, 19.871], [-5.503, -7.931, 19.785], [-4.521, -10.217, 19.804], [-10.951, -2.241, 19.873], [-9.883, -4.53, 19.896], [-8.838, -6.792, 19.874], [-7.759, -9.055, 19.919], [-2.731, -5.092, 21.645], [-6.005, -3.958, 21.645], [-4.957, -6.226, 21.645], [-3.91, -8.495, 21.645], [-2.862, -10.763, 21.645], [-3.779, -2.824, 21.645], [-9.279, -2.824, 21.645], [-8.231, -5.092, 21.645], [-7.184, -7.36, 21.645], [-6.136, -9.629, 21.645], [-7.052, -1.69, 21.645], [-1.683, -7.36, 21.645], [-10.457, -6.226, 21.645], [-9.41, -8.495, 21.645], [-10.326, -0.556, 21.645], [-2.142, -3.391, 23.426], [-5.416, -2.257, 23.426], [-4.368, -4.525, 23.426], [-3.32, -6.793, 23.426], [-2.273, -9.062, 23.426], [-1.225, -11.33, 23.426], [-8.689, -1.123, 23.426], [-7.642, -3.391, 23.426], [-6.594, -5.659, 23.426], [-5.546, -7.928, 23.426], [-4.499, -10.196, 23.426], [-10.916, -2.257, 23.426], [-9.868, -4.525, 23.426], [-8.82, -6.793, 23.426], [-7.773, -9.062, 23.426]]}, "notes_on_the_results": {"warnings": ["The ceramic's top, from which the height is taken, is at its highest O, and 0.24 Å above the bare face's. Of the atoms in its outer 1 Å, 5 of 7 O have risen by 0.11 to 0.25 Å, 2 of 7 La have risen by 0.11 to 0.14 Å and 1 of 7 O has sunk by 0.90 Å. The rest have kept their heights within 0.1 Å."]}, "run_times": ["search of a film's placings with PET-MAD (130 atoms): 132 s on 16 vCPUs (AMD EPYC).", "r²SCAN+rVV10 relaxation of a slab, 5 runs (60 to 130 atoms): 47 to 471 s each on 16 vCPUs (AMD EPYC, Intel Xeon).", "r²SCAN+rVV10 levels of a slab (130 atoms): 142 s on 16 vCPUs (AMD EPYC)."]}